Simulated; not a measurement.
{"formula": "C6H5AgN2S", "space_group": "P2_12_12_1", "property": "refractive index and optical absorption", "method": {"name": "r²SCAN+rVV10 by independent particles, moved to HSE06's gap, without excitons, local fields, phonons or spin–orbit coupling", "program": "dft", "known_error": "In our tests on 54 crystals with direct gaps over 1.2 eV, it missed the refractive index measured below the gap by 3% on average, while Abbe numbers were about a quarter too high, and absorption near the edge was often only half the measured."}, "notes": ["Local fields would lower the index and the absorption most for light polarised perpendicular to its layers. In our tests on four layered semiconductors, that index less the one within the layers was 0.2 to 0.6 too high, so a large birefringence may be half the real one, and a small one many times too small or of the wrong sign.", "The onsets share the error of HSE06's gap. In our tests on 80 compounds of Cu or Ag, HSE06 missed the measured gap by 0.35 eV on average, and was usually too narrow.", "The remaining notes are on the crystal's structure and ground state.", "r²SCAN+rVV10 puts Cu's and Ag's filled d levels too high, so such a compound's gap is typically 0.6 to 1.1 eV too narrow, and can close."], "structure": {"cell": {"a": 3.853, "b": 10.868, "c": 17.495}, "sites": [["Ag", "4a", 0.1868, 0.22, 0.2719], ["C", "4a", 0.1061, 0.9101, 0.4469], ["C", "4a", 0.1018, 0.9796, 0.3803], ["C", "4a", 0.1126, 0.9215, 0.0091], ["C", "4a", 0.1274, 0.8584, 0.9403], ["C", "4a", 0.212, 0.4825, 0.8127], ["C", "4a", 0.2511, 0.9603, 0.5124], ["N", "4a", 0.2148, 0.5901, 0.8094], ["N", "4a", 0.2315, 0.0939, 0.3769], ["H", "4a", -0.0041, 0.8183, 0.4467], ["H", "4a", -0.0106, 0.9438, 0.3279], ["H", "4a", -0.0038, 0.8796, 0.0591], ["H", "4a", 0.0231, 0.766, 0.9349], ["H", "4a", 0.2575, 0.9087, 0.5654], ["S", "4a", 0.2066, 0.3316, 0.8208]], "relaxed_in": "r²SCAN+rVV10", "starting_structure": "a measured one from the Crystallography Open Database"}, "values": {"refractive_index_at_long_wavelengths": 1.85, "electronic_permittivity": 3.4, "refractive_index_at_589_nm": 1.9, "refractive_index_at_589_nm_by_polarisation": {"along a": 1.7, "along b": 2.1, "along c": 1.86}, "birefringence_at_long_wavelengths": 0.362, "birefringence_at_589_nm": 0.403, "abbe_number": 23, "onset_of_direct_absorption_at_1_per_μm_eV": 4.0, "onset_above_band_gap_eV": 0.53, "onset_of_direct_absorption_at_10_per_μm_eV": 5.17, "direct_absorption_at_589_nm_per_μm": 0, "efficiency_of_an_ideal_solar_cell_0.5_μm_thick_by_direct_absorption_percent": 0.2}, "ground_state": {"method": "r²SCAN+rVV10", "program": "dft", "energy_above_hull_meV_per_atom": 253, "magnetic_order": "none"}, "notes_on_the_results": {"notes": ["Every transition is moved up by 0.92 eV, which makes the least direct gap 3.67 eV, as in HSE06. The band gap in HSE06 is 3.47 eV, and without phonons nothing is absorbed between the two.", "The transition across r²SCAN+rVV10's least direct gap, at Γ, is weak: its Kane energy 2|p|²/m is 0.03 eV, as a mean over polarisations (0.00 along a, 0.00 along b and 0.10 along c). Several states lie at each end, and the Kane energy is summed over those at one end. The first transition at that point whose mean Kane energy is 1 eV or more lies 1.63 eV higher.", "Direct absorption that is under 1 per μm, but can still matter in a thick piece, begins at the least direct gap of 3.67 eV.", "Some polarisation reaches 1 per μm at 3.70 eV, and at 4.12 eV all of them do, a spread of 0.42 eV. By axis, it is first reached at 4.04 eV along a, 4.12 eV along b and 3.70 eV along c.", "Up to 11 eV, the mean ε₂, smoothed by 0.1 eV, has peaks of 0.46 at 4.3 eV, 6.5 at 6.0 eV, 7.3 at 6.4 eV and 2.2 at 8.5 eV.", "The remaining notes are on the crystal's structure and ground state.", "Its volume ends 7% smaller than in the measured structure from which it began. The calculation leaves out thermal and zero-point expansion."]}, "run_times": {"this_property": ["HSE06 single point with band energies (60 atoms, 12 k-points, bands at 4 k-points): 50 s on 32 vCPUs (AMD EPYC).", "r²SCAN+rVV10 single point with independent-particle optics (60 atoms, 24 k-points, 292 bands, k·p interpolation between the k-points): 69 s on 16 vCPUs (AMD EPYC).", "r²SCAN+rVV10 single point with independent-particle optics (60 atoms, 24 k-points, 1 k-point for the optics, 89 empty bands): 36 s on 16 vCPUs (AMD EPYC).", "Together these used 55 vCPU-minutes."]}}